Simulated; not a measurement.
{"formula": "C10H9BrO3", "space_group": "P2_1", "property": "spin–orbit splittings at the band edges", "method": {"name": "r²SCAN with spin–orbit coupling", "program": "dft", "known_error": "In our tests on 11 semiconductors with no atom heavier than tellurium, r²SCAN's split-off energies were typically 5% under the measured ones (in Carrier and Wei, arXiv:cond-mat/0403409), while its gaps are usually too narrow, and its spin splittings have had only one test against measurement (Sakano et al., arXiv:1205.3005)."}, "notes": ["The bands, and so the gap, were made self-consistent with spin–orbit coupling, with no atom moved.", "Coordinates of k are in the reciprocal axes of the conventional cell.", "The remaining notes are on the crystal's structure and ground state.", "In a crystal of molecules, the gap in r²SCAN+rVV10 was typically 35 to 45% narrower than by G₀W₀ in our tests."], "values": {"r²SCAN_gap_without_the_coupling_eV": 3.64, "r²SCAN_gap_with_the_coupling_eV": 3.63, "valence_top_at": "zone-boundary point k = (0, 0.5, 0)", "conduction_bottom_at": "zone-boundary point k = (0.5, 0, −0.5)", "valence_spin_splitting_meV": 0, "conduction_spin_splitting_meV": 0, "conduction_spin_splitting_coefficient_α_eV_Å": "under 0.05"}, "structure": {"cell": {"a": 6.218, "b": 5.206, "c": 14.832, "beta": 93.74}, "sites": [["C", "2a", 0.0008, 0.0128, 0.4006], ["C", "2a", 0.0097, 0.5951, 0.1003], ["C", "2a", 0.1721, 0.6419, 0.2894], ["C", "2a", 0.1755, 0.4069, 0.1405], ["C", "2a", 0.2652, 0.6967, 0.3753], ["C", "2a", 0.266, 0.4594, 0.2349], ["C", "2a", 0.309, 0.5, 0.063], ["C", "2a", 0.4497, 0.5667, 0.4085], ["C", "2a", 0.4511, 0.3326, 0.269], ["C", "2a", 0.4583, 0.885, 0.6449], ["H", "2a", 0.0338, 0.6426, 0.5448], ["H", "2a", 0.0303, 0.1228, 0.3398], ["H", "2a", 0.027, 0.739, 0.2636], ["H", "2a", 0.136, 0.3832, 0.6137], ["H", "2a", 0.1202, 0.2083, 0.1319], ["H", "2a", 0.3153, 0.7846, 0.6192], ["H", "2a", 0.3344, 0.3614, 0.0101], ["H", "2a", 0.4525, 0.61, 0.0834], ["H", "2a", 0.4798, 0.1089, 0.5244], ["O", "2a", 0.1667, 0.1681, 0.8842], ["O", "2a", 0.1297, 0.6752, 0.0326], ["O", "2a", 0.188, 0.8742, 0.4319], ["Br", "2a", 0.4121, 0.5847, 0.8019]], "relaxed_in": "r²SCAN+rVV10", "starting_structure": "a measured one from the Crystallography Open Database"}, "ground_state": {"method": "r²SCAN+rVV10", "program": "dft", "energy_above_hull_meV_per_atom": 280, "magnetic_order": "none"}, "notes_on_the_results": {"notes": ["Without the coupling, neither edge is a threefold level that lies clear of the other bands, so no split-off energy is given.", "Spins at the valence edge: the band's two branches lie within 1 meV of each other. At the zone-boundary point k = (0, 0.5, 0) the level is fourfold, or nearly, so no one linear coefficient describes it. In the directions that were tried, a step of 0.004 Å⁻¹ parts the two levels nearest the gap as an α of up to 0.07 eV Å would, which doesn't count.", "Spins at the conduction edge: the band's two branches lie within 1 meV of each other. Near the zone-boundary point k = (0.5, 0, −0.5) they have no splitting that is linear in k, or one with a coefficient under 0.05 eV Å."]}, "run_times": {"this_property": ["r²SCAN single point, 2 runs (46 atoms): 9 s (24 k-points) and 13 s (80 k-points) on 16 vCPUs (AMD EPYC).", "r²SCAN single point with band energies, 2 runs (46 atoms, 24 k-points): 14 s (bands at 22 k-points) and 20 s (bands at 55 k-points) on 16 vCPUs (AMD EPYC).", "r²SCAN+SOC single point with band energies (46 atoms, 24 k-points, with a search for the band edges over many further k-points): 1.7 min on 16 vCPUs (AMD EPYC).", "Together these used 42 vCPU-minutes."]}}